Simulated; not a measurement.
{"formula": "Pd6AlSn", "space_group": "P4/mmm", "property": "optical response and colour of a metal", "method": {"name": "r²SCAN", "program": "dft", "known_error": "In our tests on 21 metals, its reflectance near 633 nm missed the measured one by 4 percentage points in the median, but by 19 to 28 in copper, TiN and AuAl₂, and in an earlier test by 38 in VN."}, "notes": ["The spectrum is that of independent particles, without local fields or spin–orbit coupling. The free electrons' damping isn't calculated, but taken as 0.1 eV. The transitions between bands are smeared by 0.1 eV, and their lifetimes, which would smooth peaks and dips, are left out.", "A reflectance is a flat surface's at normal incidence, and the colour is that of its mirror reflection in daylight. They and ε are means over polarisations. The film is free-standing and has that mean ε, and the sunlight is AM1.5G. The sphere is far smaller than the wavelength, and a value for a range is a mean over photon energy.", "The lowest plasmon is taken as the first energy at which ε₁ rises through zero with an ε₂ under 2, or under 5 if that zero is sharp."], "values": {"unscreened_plasma_energy_of_free_electrons_eV": 4.16, "least_unscreened_plasma_energy_over_polarisations_eV": 4.08, "polarisation_of_plasmon_and_onset": "none, as they are those of the mean ε", "lowest_plasmon_eV": null, "interband_onset_eV": null, "reflectance_percent": {"450 nm": 64, "550 nm": 66, "633 nm": 64, "650 nm": 63}, "permittivity_at_633_nm": {"ε1": -3.9, "ε2": 34}, "interband_ε2": {"0.5 eV": 55, "0.75 eV": 31, "1 eV": 25, "1.25 eV": 32, "1.5 eV": 38, "2 eV": 33, "3 eV": 12, "5 eV": 5.8}, "plasmonic_quality_−ε1/ε2_at_633_nm": 0.11, "colour_CIELAB": {"L*": 85, "a*": -2, "b*": 1, "C*": 2}, "sunlight_absorbed_by_an_opaque_piece_percent": 38, "daylight_through_a_10_nm_film_percent": 15, "width_of_hyperbolic_range_eV": 0.0, "absorption_of_a_small_sphere_in_water_um2_per_um3": {"400 to 700 nm": 13, "700 to 1350 nm": 3.6}, "mean_interband_ε2_from_800_to_2500_nm": 34}, "structure": {"cell": {"a": 3.951, "c": 7.827}, "sites": [["Pd", "1a", 0, 0, 0], ["Pd", "1b", 0, 0, 0.5], ["Pd", "4i", 0, 0.5, 0.2398], ["Al", "1c", 0.5, 0.5, 0], ["Sn", "1d", 0.5, 0.5, 0.5]], "relaxed_in": "r²SCAN", "starting_structure": "a calculated one from the Alexandria database"}, "ground_state": {"method": "r²SCAN", "program": "dft", "energy_above_hull_meV_per_atom": 32, "magnetic_order": "none"}, "notes_on_the_results": {"notes": ["The free electrons' plasma energy is 4.16 eV (4.1 across c and 4.3 along c). The mean ε₁ first rises through zero at 0.89 eV, but with an ε₂ of 30 that is too damped to count as a plasmon. The mean ε has no plasmon up to 24 eV.", "Up to 8 eV, the mean ε₂ of the transitions between bands has local peaks of 56 at 0.5 eV and 39 at 1.6 eV. It is already over 1 at 0.3 eV, the lowest energy that is looked at, so no onset is given.", "The absorption of a small sphere of it in water has no strong, clear peak between 0.5 and 5 eV, but rises to 87 μm² per μm³ by 5 eV. The sphere's plasmon needs ε₁ near −3.5 and a small ε₂.", "From 0.81 eV to 0.98 eV, ε₁ is negative for one polarisation and positive for another, and that is the widest of several such stretches. But to count as hyperbolic it has to be larger in size than ε₂ in both, and no such range is 0.05 eV wide. Within that stretch it comes nearest at 0.93 eV, where ε is 4.6 + 30i across c and −3.8 + 25i along c."]}, "run_times": {"this_property": ["r²SCAN single point with independent-particle optics (8 atoms, 486 k-points, 132 bands, k·p interpolation between the k-points): 2.2 min on 4 vCPUs (AMD EPYC)."]}}